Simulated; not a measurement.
{"formula": "Sr2Ti3O8", "space_group": "C2/m", "property": "point defect", "of": {"defect": "Cr on Ti's site", "site": ["Ti", "4h", 0, 0.2652, 0.5]}, "method": {"name": "HSE06 supercell at one k-point, with the atoms held where r²SCAN left them after a search in PBEsol, and corrected for its size", "program": "VASP 6.6.1, with our DFT code for the band gap and the permittivities, and pydefect 0.10.1 for the correction", "known_error": "Twelve levels of V to Ni in five semiconductors, none an oxide or halide, lay 0.2 eV too near the valence band on average and up to 0.75."}, "notes": ["Only the nearest neighbours are listed, so longer bonds may be left out.", "In such a compound of Ti, HSE06's gap may be too wide as well as too narrow, and the levels' depths err with it.", "The remaining notes are on the crystal's structure and ground state.", "In a wide-gap oxide of Ti, V, Nb, Ta, Mo or W, the gap in r²SCAN is typically 0 to 15% below the measured edge of absorption, by our tests."], "caution": "Some of these results are doubtful; see the notes after them.", "structure": {"cell": {"a": 11.724, "b": 6.137, "c": 5.12, "beta": 110.07}, "sites": [["Sr", "4i", 0.2758, 0, 0.832], ["Ti", "2a", 0, 0, 0], ["Ti", "4h", 0, 0.2652, 0.5], ["O", "4i", 0.0947, 0, 0.3994], ["O", "4i", 0.3988, 0, 0.5316], ["O", "8j", 0.0961, 0.2176, 0.8861]], "relaxed_in": "r²SCAN", "starting_structure": "a calculated one, made by putting other elements into a structure from the Materials Project or the Crystallography Open Database and relaxing it with the learned potential PET-OMat"}, "values": {"host_band_gap_eV": 4.49, "stable_charges": [2, 1, 0, -1], "transition_levels": [{"charges": "+2/+1", "above_valence_band_eV": 0.97, "below_conduction_band_eV": 3.52}, {"charges": "+1/0", "above_valence_band_eV": 1.67, "below_conduction_band_eV": 2.82}, {"charges": "0/-1", "above_valence_band_eV": 1.96, "below_conduction_band_eV": 2.53}]}, "ground_state": {"method": "r²SCAN", "program": "our DFT code", "energy_above_hull_meV_per_atom": 46, "magnetic_order": "none"}, "notes_on_the_results": {"notes": ["Charges from +2 to −2 were calculated, in a supercell of 65 atoms whose images lie 9.5 Å apart. There, at one mean-value k-point, away from Γ, VASP relaxed 28 defect structures with PBEsol, and then, with r²SCAN, the best at each charge that the defect held. A relaxation stops, often at its first step in the second functional, once it is predicted to gain under 4 meV more in the first or 8 meV in the second, and that gain is counted. One that runs out of steps may have up to 50 meV left. The size correction (after Kumagai and Oba) uses a static permittivity of 11 to 181 by axis. Of two sites it is on the one that is lowest at a charge of +2, by 0.35 eV in PBEsol. Its other charges were started only there, and on another site its levels may differ.", "VASP then ran HSE06 on four of the defect's structures and on the perfect cell, with the atoms held. Those are the states that were stable in r²SCAN or might become so, and the hybrid hasn't tested any other charge. The valence-band top is the perfect cell's highest level, moved by r²SCAN's step from its k-point to the true top, and the gap of 4.5 eV is HSE06's by our DFT code.", "As the Fermi level rises through the gap, the defect's charge goes from +2 to +1, then 0, then −1. (+2/+1) lies 0.97 eV above the valence-band top and 3.52 eV below the conduction-band bottom. (+1/0) lies 1.67 eV above the valence-band top and 2.82 eV below the conduction-band bottom. (0/−1) lies 1.96 eV above the valence-band top and 2.53 eV below the conduction-band bottom.", "Counting from the valence-band top, the study from r²SCAN's energies, in the same gap, has (+2/+1) at 1.50 eV; (+1/0) at 2.00 eV; (0/−1) at 2.32 eV.", "At a charge of +2, it has 5 O at 1.63 to 1.92 Å, where Ti had 6 O at 1.91 to 2.13 Å (of which 1 O is now 2.94 Å away), and lies 0.3 Å off the site. At a charge of +1, with one unpaired electron and 85% of the atoms' spin on one Cr, it has 4 O at 1.73 to 1.76 Å, where Ti had 6 O at 1.91 to 2.13 Å (of which 2 O are now 2.35 to 2.66 Å away). At a charge of 0, with two unpaired electrons and 93% of the atoms' spin on one Cr, it has 6 O at 1.81 to 2.24 Å, where Ti had 6 O at 1.91 to 2.13 Å. At a charge of −1, with three unpaired electrons and 98% of the atoms' spin on one Cr, it has 6 O at 1.97 to 2.06 Å, where Ti had 6 O at 1.91 to 2.13 Å.", "At a charge of 0 at least one starting structure didn't settle, or rearranged the whole cell, and is left out. Where Cr has a partly filled d or f shell, its levels are less sure, since its structures and spins are r²SCAN's, and a hybrid too can misplace such a shell."]}, "run_times": {"this_property": ["Our DFT code, r²SCAN single point (13 atoms, 60 k-points): 4 s on 4 vCPUs (AMD EPYC).", "Our DFT code, HSE06 single point with band energies (13 atoms, 30 k-points, bands at 10 k-points): 75 s on 16 vCPUs (AMD EPYC).", "Our DFT code, r²SCAN single point with band energies (13 atoms, 135 k-points, bands at 4 k-points): 9 s on 4 vCPUs (AMD EPYC).", "Our DFT code, r²SCAN DFPT Γ-point phonons, permittivity and Born charges with their ground state (13 atoms, 60 k-points, further k-points of its own for the field's response): 26 s on 16 vCPUs (AMD EPYC).", "Our DFT code, r²SCAN DFPT Γ-point phonons with their ground state (13 atoms, 216 k-points): 36 s on 16 vCPUs (AMD EPYC).", "pydefect, finite-size charge corrections, 26 runs: 2 to 4 s each on 4 vCPUs, summing to 79 s.", "Its runs, timed or not, include those on the perfect crystal, and the semilocal search for the defect's structures."]}}